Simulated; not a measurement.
{"formula": "ZrNi4Si2", "space_group": "P4_2/mnm", "property": "electric field gradients and quadrupole couplings", "method": {"name": "r²SCAN", "program": "our DFT code", "known_error": "In our tests on 74 crystals, 83 quadrupole couplings of various elements lay typically 10% from the measured ones, and within 25% four times in five, though small ones can be far off."}, "notes": ["The gradients are for atoms at rest. Vzz is the tensor's principal value of largest size. A coupling is the size of eQVzz/h, for the isotope's tabulated quadrupole moment Q (Stone, IAEA, INDC(NDS)-0833, 2021).", "The gradient at Ni is less sure than the known error says. In our repeats of gradients over 0.3 × 10²¹ V/m² that passed our other checks, our DFT code's and VASP's sizes differed by over a quarter at 17 of 48 sites of Ni and 12 of 44 of Ir, against 4% of all others."], "caution": "Some of these results are doubtful; see the notes after them.", "structure": {"cell": {"a": 6.92, "c": 3.645}, "sites": [["Zr", "2a", 0, 0, 0], ["Ni", "8i", 0.1578, 0.5886, 0], ["Si", "4f", 0.2806, 0.2806, 0]], "relaxed_in": "r²SCAN", "starting_structure": "a calculated one from the Alexandria database"}, "values": {"sites": {"Zr": {"Vzz_1e21_V_per_m2": -2.16, "asymmetry": 0.41, "isotope": "91Zr", "quadrupole_coupling_size_MHz": 9.18, "highest_NQR_line_MHz": 2.67}, "Ni": {"Vzz_1e21_V_per_m2": 0.6, "asymmetry": 0.75, "Vzz_axis": "at right angles to c (towards a neighbouring Si)", "isotope": "61Ni", "quadrupole_coupling_size_MHz": 2.37, "highest_NQR_line_MHz": 1.29}, "Si": {"Vzz_1e21_V_per_m2": -1.22, "asymmetry": 0.03}}}, "ground_state": {"method": "r²SCAN", "program": "our DFT code", "energy_above_hull_meV_per_atom": 45, "magnetic_order": "none"}, "notes_on_the_results": {"notes": ["By Löwdin's projections, Ni's d orbitals hold 8.86 electrons, and dxy + dx²−y² − (dxz + dyz)/2 − dz² is 0.00, with z along the axis of Vzz. These counts move charge from anions to cations, so they compare only between sites with like neighbours, and to about 0.03 electron. A positive imbalance makes Vzz more positive, but uneven p orbitals, which aren't counted, often outweigh it.", "At Zr and Si, a coarser mesh of k-points may change the gradient by up to a quarter, or by 0.04 × 10²¹ V/m² where it is small."]}, "run_times": {"this_property": ["Our DFT code, r²SCAN single point with electric field gradients (14 atoms, 1,078 k-points): 23 s on 16 vCPUs (Intel Xeon).", "Our DFT code, r²SCAN single point with electric field gradients (14 atoms, 504 k-points): 41 s on 4 vCPUs (Intel Xeon).", "Our DFT code, r²SCAN single point (14 atoms, 504 k-points): 62 s on 4 vCPUs (Intel Xeon).", "Together these used 13 vCPU-minutes."]}}